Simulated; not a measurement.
{"material": "monolayer WSe₂ on Fe(100)", "family": "contacts to monolayer semiconductors", "design": {"channel": "WSe2", "contact": "Fe", "face": "(100)"}, "system": "monolayer WSe₂ on Fe(100)", "channel": "WSe₂", "contact": "Fe", "contact_structure": "bcc", "contact_face": "(100)", "method": "One unstrained sheet on a slab of the contact, relaxed in r²SCAN+rVV10 by our DFT code, with 0.1 eV of Gaussian smearing, from a structure that the learned potential PET-MAD had chosen and relaxed. The free sheet's HSE06 band edges, with spin–orbit shifts from r²SCAN in VASP, are placed by the electrostatic potential at the sheet's innermost atoms. The values are the cells' weighted mean.", "check_against_measurements": {"summary": "Against published spectra of 18 monolayers on clean conductors (such as those of Bruix et al.), hole barriers were 0.20 eV off (root mean square, and 0.64 at worst), and the change from one channel to another 0.13 eV off, while three monolayer transistors' electron barriers (Xing et al. and Liu et al.) were 0.16 to 0.63 eV under the calculated ones. The change from one contact to another is much less sure: in those spectra it was 0.23 eV off, no better than predicting no change (0.20), and in devices, mostly of thicker flakes that were calculated as one sheet, it was 0.34 eV off against 0.42, a gain that rests on one laboratory's series, with only 5 of 14 large calculated changes measured at half their size or more. One more measured contact gave no result, as its relaxation didn't settle. A later comparison, with one spectrum each of MoSSe, WSSe, PtTe₂, phosphorene, arsenene and PbI₂ (such as that of Sakano et al.), was worse: their hole barriers were 0.38 eV off (0.73 for phosphorene), and a change of channel 0.41 eV, against 0.73 for predicting none. Beyond those, only the dichalcogenides of Mo and W, PtSe₂, InSe and GaSe were compared. The other properties, the metallic compounds and most of the other contacts weren't.", "properties": {"electron barrier": {"bar": "missed, with an error of 0.23 eV in a change of contact in spectra, against 0.20 for predicting no change, though it met the bar in devices and, over all the spectra, for a change of channel", "least_change_taken_as_resolved": "0.45 eV"}, "hole barrier": {"bar": "missed, with an error of 0.23 eV in a change of contact in spectra, against 0.20 for predicting no change, though it met the bar in devices and, over all the spectra, for a change of channel", "least_change_taken_as_resolved": "0.45 eV"}}, "failed": {"a barrier's change between two contacts, against spectra": "an error in a change of 0.23 eV, against a bar of 0.40 and 0.20 for predicting no change, though it beat that against devices"}}, "limits": "This is an ideal, clean and static contact to an undoped sheet, unlike a metal that is evaporated straight onto one. The free sheet's edges are moved rigidly, which leaves out the contact's screening of the gap and the mixing of their states. Barriers read from transistors can be far lower. Only pure Fe, Co and Ni have spin, and no charge density wave is looked for, though a contact's free top layer can relax into one. The sheet can shift one thin slab's work function by up to about 0.3 eV.", "caution": "Some of these results are doubtful; see the notes after them.", "definitions": "The electron barrier is the sheet's conduction edge less the Fermi level, and the hole barrier the Fermi level less its valence edge. The spacing is between the two facing planes of atoms. The work of separation parts the two without letting either relax.", "free_sheet": {"structure": "2H", "lattice_A": [3.299, 3.299], "ionisation_energy_eV": 5.229, "electron_affinity_eV": 3.48}, "values": {"electron_barrier_eV": 0.513, "hole_barrier_eV": 1.236, "work_function_of_slab_underside_eV": 3.835, "vacuum_level_change_on_adding_sheet_eV": 0.182, "rigid_work_of_separation_J_per_m2": 0.967, "spacing_between_outer_planes_A": 2.5}, "cells": [{"contact_thickness": "6 planes", "contact_strains": [0.0103, -0.0001], "area_A2": 65.97, "weight": 0.5, "values": {"electron_barrier_eV": 0.531, "hole_barrier_eV": 1.219, "work_function_of_slab_underside_eV": 3.877, "vacuum_level_change_on_adding_sheet_eV": 0.162, "rigid_work_of_separation_J_per_m2": 0.935, "spacing_between_outer_planes_A": 2.51}, "largest_force_eV_per_A": 0.021, "structure_from_learned_potential": {"cell_A": [[0.0, 5.714, 0.0], [-11.546, -2.857, 0.0], [0.0, 0.0, 25.657]], "symbols": ["W", "Se", "Se", "W", "Se", "Se", "W", "Se", "Se", "W", "Se", "Se", "W", "Se", "Se", "W", "Se", "Se", "W", "Se", "Se", "Fe", "Fe", "Fe", "Fe", "Fe", "Fe", "Fe", "Fe", "Fe", "Fe", "Fe", "Fe", "Fe", "Fe", "Fe", "Fe", "Fe", "Fe", "Fe", "Fe", "Fe", "Fe", "Fe", "Fe", "Fe", "Fe", "Fe", "Fe", "Fe", "Fe", "Fe", "Fe", "Fe", "Fe", "Fe", "Fe", "Fe", "Fe", "Fe", "Fe", "Fe", "Fe", "Fe", "Fe", "Fe", "Fe", "Fe", "Fe"], "positions_A": [[-17.755, 0.977, 16.97], [-17.73, 2.876, 18.65], [-17.74, 2.887, 15.315], [-14.438, 0.951, 16.959], [-14.437, 2.856, 18.632], [-14.437, 2.863, 15.325], [-16.091, 3.829, 16.978], [-16.092, 5.738, 18.632], [-16.116, 5.706, 15.271], [-11.12, 0.976, 16.968], [-11.143, 2.875, 18.65], [-11.133, 2.887, 15.315], [-12.783, 3.829, 16.979], [-12.782, 5.737, 18.631], [-12.759, 5.705, 15.271], [-7.834, 0.987, 16.991], [-7.842, 2.891, 18.657], [-7.884, 2.875, 15.299], [-9.494, 3.843, 16.992], [-9.485, 5.748, 18.656], [-9.444, 5.731, 15.3], [0.25, 0.164, 13.023], [-2.884, -0.33, 13.05], [-6.023, 0.168, 13.022], [-8.519, 0.026, 12.983], [-0.343, 2.691, 13.027], [-2.887, 3.0, 12.828], [-5.43, 2.694, 13.026], [-8.802, 2.904, 12.983], [-1.233, 4.453, 11.891], [-4.536, 4.454, 11.892], [-7.083, -1.612, 11.942], [-10.112, -1.165, 11.902], [-1.606, 1.244, 11.928], [-4.166, 1.241, 11.93], [-7.215, 1.691, 11.911], [-10.229, 1.246, 11.943], [-2.886, 2.857, 10.576], [-5.773, 2.857, 10.576], [-8.659, 2.857, 10.576], [0.0, 0.0, 10.576], [-2.886, 0.0, 10.576], [-5.773, 0.0, 10.576], [-8.659, 0.0, 10.576], [0.0, 2.857, 10.576], [-4.33, 1.428, 9.332], [-7.216, 1.428, 9.332], [-10.102, 1.428, 9.332], [-1.443, 4.285, 9.332], [-4.33, 4.285, 9.332], [-7.216, -1.428, 9.332], [-10.102, -1.428, 9.332], [-1.443, 1.428, 9.332], [-5.773, 0.0, 8.024], [-8.659, 0.0, 8.024], [0.0, 2.857, 8.024], [-2.886, 2.857, 8.024], [-5.773, 2.857, 8.024], [-8.659, 2.857, 8.024], [0.0, 0.0, 8.024], [-2.886, 0.0, 8.024], [-7.216, -1.428, 7.0], [-10.102, -1.428, 7.0], [-1.443, 1.428, 7.0], [-4.33, 1.428, 7.0], [-7.216, 1.428, 7.0], [-10.102, 1.428, 7.0], [-1.443, 4.285, 7.0], [-4.33, 4.285, 7.0]]}, "structure_after_dft": {"cell_A": [[0.0, 5.714, 0.0], [-11.546, -2.857, 0.0], [0.0, 0.0, 25.657]], "symbols": ["W", "Se", "Se", "W", "Se", "Se", "W", "Se", "Se", "W", "Se", "Se", "W", "Se", "Se", "W", "Se", "Se", "W", "Se", "Se", "Fe", "Fe", "Fe", "Fe", "Fe", "Fe", "Fe", "Fe", "Fe", "Fe", "Fe", "Fe", "Fe", "Fe", "Fe", "Fe", "Fe", "Fe", "Fe", "Fe", "Fe", "Fe", "Fe", "Fe", "Fe", "Fe", "Fe", "Fe", "Fe", "Fe", "Fe", "Fe", "Fe", "Fe", "Fe", "Fe", "Fe", "Fe", "Fe", "Fe", "Fe", "Fe", "Fe", "Fe", "Fe", "Fe", "Fe", "Fe"], "positions_A": [[-17.746, 0.982, 17.486], [-17.731, 2.884, 19.154], [-17.73, 2.891, 15.81], [-14.439, 0.98, 17.474], [-14.439, 2.88, 19.146], [-14.439, 2.896, 15.806], [-16.086, 3.845, 17.489], [-16.087, 5.751, 19.147], [-16.104, 5.73, 15.783], [-11.133, 0.982, 17.486], [-11.147, 2.884, 19.154], [-11.148, 2.891, 15.809], [-12.792, 3.845, 17.489], [-12.791, 5.751, 19.147], [-12.775, 5.73, 15.782], [-7.835, 0.986, 17.495], [-7.844, 2.89, 19.159], [-7.863, 2.882, 15.803], [-9.497, 3.843, 17.495], [-9.489, 5.747, 19.158], [-9.469, 5.738, 15.802], [0.036, 0.012, 13.279], [-2.887, 0.009, 13.263], [-5.81, 0.01, 13.28], [-8.692, 0.008, 13.302], [-0.014, 2.857, 13.303], [-2.886, 2.859, 13.286], [-5.757, 2.859, 13.304], [-8.625, 2.866, 13.301], [-1.439, 4.292, 11.917], [-4.333, 4.293, 11.916], [-7.22, -1.426, 11.915], [-10.099, -1.429, 11.911], [-1.441, 1.424, 11.911], [-4.334, 1.423, 11.909], [-7.219, 1.427, 11.912], [-10.099, 1.432, 11.915], [-2.886, 2.857, 10.485], [-5.773, 2.857, 10.485], [-8.659, 2.857, 10.485], [0.0, 0.0, 10.485], [-2.886, 0.0, 10.485], [-5.773, 0.0, 10.485], [-8.659, 0.0, 10.485], [0.0, 2.857, 10.485], [-4.33, 1.428, 9.054], [-7.216, 1.428, 9.054], [-10.102, 1.428, 9.054], [-1.443, 4.285, 9.054], [-4.33, 4.285, 9.054], [-7.216, -1.428, 9.054], [-10.102, -1.428, 9.054], [-1.443, 1.428, 9.054], [-5.773, 0.0, 7.615], [-8.659, 0.0, 7.615], [0.0, 2.857, 7.615], [-2.886, 2.857, 7.615], [-5.773, 2.857, 7.615], [-8.659, 2.857, 7.615], [0.0, 0.0, 7.615], [-2.886, 0.0, 7.615], [-7.216, -1.428, 6.27], [-10.102, -1.428, 6.27], [-1.443, 1.428, 6.27], [-4.33, 1.428, 6.27], [-7.216, 1.428, 6.27], [-10.102, 1.428, 6.27], [-1.443, 4.285, 6.27], [-4.33, 4.285, 6.27]]}}, {"contact_thickness": "7 planes", "contact_strains": [0.0103, -0.0001], "area_A2": 65.97, "weight": 0.5, "values": {"electron_barrier_eV": 0.496, "hole_barrier_eV": 1.253, "work_function_of_slab_underside_eV": 3.793, "vacuum_level_change_on_adding_sheet_eV": 0.203, "rigid_work_of_separation_J_per_m2": 0.998, "spacing_between_outer_planes_A": 2.49}, "largest_force_eV_per_A": 0.031, "structure_from_learned_potential": {"cell_A": [[0.0, 5.714, 0.0], [-11.546, -2.857, 0.0], [0.0, 0.0, 26.913]], "symbols": ["W", "Se", "Se", "W", "Se", "Se", "W", "Se", "Se", "W", "Se", "Se", "W", "Se", "Se", "W", "Se", "Se", "W", "Se", "Se", "Fe", "Fe", "Fe", "Fe", "Fe", "Fe", "Fe", "Fe", "Fe", "Fe", "Fe", "Fe", "Fe", "Fe", "Fe", "Fe", "Fe", "Fe", "Fe", "Fe", "Fe", "Fe", "Fe", "Fe", "Fe", "Fe", "Fe", "Fe", "Fe", "Fe", "Fe", "Fe", "Fe", "Fe", "Fe", "Fe", "Fe", "Fe", "Fe", "Fe", "Fe", "Fe", "Fe", "Fe", "Fe", "Fe", "Fe", "Fe", "Fe", "Fe", "Fe", "Fe", "Fe", "Fe", "Fe", "Fe"], "positions_A": [[-20.632, 3.836, 18.226], [-20.608, 5.734, 19.907], [-20.618, 5.744, 16.571], [-17.316, 3.811, 18.215], [-17.314, 5.715, 19.888], [-17.316, 5.722, 16.579], [-18.969, 6.687, 18.234], [-18.969, 8.596, 19.887], [-18.992, 8.563, 16.525], [-13.998, 3.835, 18.224], [-14.021, 5.734, 19.906], [-14.011, 5.745, 16.57], [-15.662, 6.687, 18.234], [-15.66, 8.596, 19.886], [-15.638, 8.564, 16.525], [-10.712, 3.844, 18.248], [-10.72, 5.749, 19.913], [-10.761, 5.732, 16.556], [-12.373, 6.702, 18.248], [-12.364, 8.607, 19.913], [-12.322, 8.589, 16.556], [0.131, 0.027, 14.252], [-3.224, -0.16, 14.286], [-5.779, 0.131, 14.106], [-8.329, -0.156, 14.288], [-0.131, 2.892, 14.252], [-2.635, 3.015, 14.277], [-5.775, 2.542, 14.302], [-8.904, 3.016, 14.278], [-1.448, 4.535, 13.145], [-4.478, 4.109, 13.168], [-7.069, -1.606, 13.166], [-10.102, -1.18, 13.149], [-1.562, 1.247, 13.189], [-4.137, 1.593, 13.14], [-7.409, 1.591, 13.136], [-9.981, 1.246, 13.188], [-2.886, 2.857, 11.826], [-5.773, 2.857, 11.826], [-8.659, 2.857, 11.826], [0.0, 0.0, 11.826], [-2.886, 0.0, 11.826], [-5.773, 0.0, 11.826], [-8.659, 0.0, 11.826], [0.0, 2.857, 11.826], [-4.33, 1.428, 10.59], [-7.216, 1.428, 10.59], [-10.102, 1.428, 10.59], [-1.443, 4.285, 10.59], [-4.33, 4.285, 10.59], [-7.216, -1.428, 10.59], [-10.102, -1.428, 10.59], [-1.443, 1.428, 10.59], [-5.773, 0.0, 9.34], [-8.659, 0.0, 9.34], [0.0, 2.857, 9.34], [-2.886, 2.857, 9.34], [-5.773, 2.857, 9.34], [-8.659, 2.857, 9.34], [0.0, 0.0, 9.34], [-2.886, 0.0, 9.34], [-7.216, -1.428, 8.051], [-10.102, -1.428, 8.051], [-1.443, 1.428, 8.051], [-4.33, 1.428, 8.051], [-7.216, 1.428, 8.051], [-10.102, 1.428, 8.051], [-1.443, 4.285, 8.051], [-4.33, 4.285, 8.051], [-8.659, 2.857, 7.0], [-11.546, -2.857, 7.0], [-2.886, 0.0, 7.0], [-5.773, 0.0, 7.0], [-8.659, 0.0, 7.0], [-11.546, 0.0, 7.0], [-2.886, 2.857, 7.0], [-5.773, 2.857, 7.0]]}, "structure_after_dft": {"cell_A": [[0.0, 5.714, 0.0], [-11.546, -2.857, 0.0], [0.0, 0.0, 26.913]], "symbols": ["W", "Se", "Se", "W", "Se", "Se", "W", "Se", "Se", "W", "Se", "Se", "W", "Se", "Se", "W", "Se", "Se", "W", "Se", "Se", "Fe", "Fe", "Fe", "Fe", "Fe", "Fe", "Fe", "Fe", "Fe", "Fe", "Fe", "Fe", "Fe", "Fe", "Fe", "Fe", "Fe", "Fe", "Fe", "Fe", "Fe", "Fe", "Fe", "Fe", "Fe", "Fe", "Fe", "Fe", "Fe", "Fe", "Fe", "Fe", "Fe", "Fe", "Fe", "Fe", "Fe", "Fe", "Fe", "Fe", "Fe", "Fe", "Fe", "Fe", "Fe", "Fe", "Fe", "Fe", "Fe", "Fe", "Fe", "Fe", "Fe", "Fe", "Fe", "Fe"], "positions_A": [[-20.629, 3.84, 18.791], [-20.612, 5.742, 20.459], [-20.614, 5.75, 17.115], [-17.322, 3.838, 18.774], [-17.322, 5.736, 20.447], [-17.322, 5.754, 17.108], [-18.968, 6.703, 18.791], [-18.968, 8.609, 20.449], [-18.989, 8.588, 17.084], [-14.014, 3.839, 18.791], [-14.032, 5.742, 20.459], [-14.029, 5.75, 17.116], [-15.675, 6.703, 18.791], [-15.675, 8.609, 20.449], [-15.655, 8.588, 17.084], [-10.717, 3.843, 18.803], [-10.725, 5.749, 20.466], [-10.747, 5.739, 17.111], [-12.38, 6.701, 18.803], [-12.372, 8.606, 20.466], [-12.351, 8.596, 17.11], [-0.045, 0.011, 14.635], [-2.884, 0.004, 14.632], [-5.771, 0.007, 14.6], [-8.66, -0.001, 14.631], [0.044, 2.869, 14.635], [-2.819, 2.871, 14.602], [-5.772, 2.867, 14.575], [-8.726, 2.87, 14.601], [-1.437, 4.285, 13.242], [-4.321, 4.28, 13.246], [-7.221, -1.433, 13.248], [-10.11, -1.428, 13.242], [-1.438, 1.431, 13.246], [-4.323, 1.438, 13.252], [-7.224, 1.436, 13.255], [-10.106, 1.432, 13.247], [-2.886, 2.857, 11.822], [-5.773, 2.857, 11.822], [-8.659, 2.857, 11.822], [0.0, 0.0, 11.822], [-2.886, 0.0, 11.822], [-5.773, 0.0, 11.822], [-8.659, 0.0, 11.822], [0.0, 2.857, 11.822], [-4.33, 1.428, 10.401], [-7.216, 1.428, 10.401], [-10.102, 1.428, 10.401], [-1.443, 4.285, 10.401], [-4.33, 4.285, 10.401], [-7.216, -1.428, 10.401], [-10.102, -1.428, 10.401], [-1.443, 1.428, 10.401], [-5.773, 0.0, 8.989], [-8.659, 0.0, 8.989], [0.0, 2.857, 8.989], [-2.886, 2.857, 8.989], [-5.773, 2.857, 8.989], [-8.659, 2.857, 8.989], [0.0, 0.0, 8.989], [-2.886, 0.0, 8.989], [-7.216, -1.428, 7.55], [-10.102, -1.428, 7.55], [-1.443, 1.428, 7.55], [-4.33, 1.428, 7.55], [-7.216, 1.428, 7.55], [-10.102, 1.428, 7.55], [-1.443, 4.285, 7.55], [-4.33, 4.285, 7.55], [-8.659, 2.857, 6.217], [-11.546, -2.857, 6.217], [-2.886, 0.0, 6.217], [-5.773, 0.0, 6.217], [-8.659, 0.0, 6.217], [-11.546, 0.0, 6.217], [-2.886, 2.857, 6.217], [-5.773, 2.857, 6.217]]}}], "notes_on_the_results": {"notes": ["some of the sheet's atoms lie about a bond's length from the contact's, so mixed states may lie in its gap"]}, "run_times": ["starting structure from the learned potential PET-MAD, 2 runs (69 to 77 atoms): 113 to 139 s each on 16 vCPUs (AMD EPYC).", "r²SCAN+rVV10 relaxation in our DFT code, 2 runs (69 to 77 atoms): 1,748 to 4,835 s each on 60 vCPUs (AMD EPYC, Intel Xeon).", "r²SCAN+rVV10 single point in our DFT code, 2 runs (69 to 77 atoms): 745 to 1,471 s each on 60 vCPUs (AMD EPYC, Intel Xeon).", "r²SCAN+rVV10 single points on the whole and its two parts in our DFT code, 2 runs (69 to 77 atoms): 321 to 478 s each on 60 vCPUs (AMD EPYC)."]}